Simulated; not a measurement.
{"formula": "Ta3Cr2Ru", "space_group": "P4/mmm", "property": "Bader charges", "method": {"name": "r²SCAN, with Bader's analysis of the density", "program": "our DFT code", "known_error": "In our tests on over 100 crystals, our DFT code's and VASP's mean charges of an element differed by 0.01 e in the median, and by about 0.3 e at most, in perchlorates, where our DFT code's match a calculation with all the electrons."}, "notes": ["Sites are numbered by element in the order of the structure's list, and are given only where an element's atoms differ by 0.05 e or more.", "A Bader charge is not an oxidation state: in a salt it's usually smaller, and in an alloy it also counts how the atoms share the space.", "Our own script averages the atoms' charges, and gives any maximum of the density on a bond between two like atoms of a non-metal or metalloid to those atoms.", "Electrons between the atoms, as in an electride, count as an atom's unless the density has a maximum there.", "The values leave out spin–orbit coupling.", "The remaining notes are on the crystal's structure and ground state.", "r²SCAN puts the magnetic metals Cr, Fe and Co too low in energy beside many of their compounds, so one that has been made can seem unstable, most of all where that element is among its competing phases.", "r²SCAN can give a metal moments that are too large, or that the real one lacks, and can choose the wrong order."], "structure": {"cell": {"a": 3.104, "c": 9.363}, "sites": [["Ta", "1a", 0, 0, 0], ["Ta", "2g", 0, 0, 0.3257], ["Cr", "2h", 0.5, 0.5, 0.1666], ["Ru", "1d", 0.5, 0.5, 0.5]], "relaxed_in": "r²SCAN", "starting_structure": "a calculated one from the Alexandria database"}, "values": {"mean_charges_e": {"Ta": 0.61, "Cr": -0.28, "Ru": -1.28}, "charges_of_unlike_sites_e": {"Ta1": 0.4, "Ta2": 0.72}, "mean_basin_volumes_Å3": {"Ta": 15.2, "Cr": 13.1, "Ru": 18.3}}, "ground_state": {"method": "r²SCAN", "program": "our DFT code", "energy_above_hull_meV_per_atom": 39, "magnetic_order": "ferromagnetic"}, "run_times": {"this_property": ["Our DFT code, r²SCAN single point with Bader charges (6 atoms, 968 k-points, spin-polarised): 63 s on 4 vCPUs (AMD EPYC)."]}}